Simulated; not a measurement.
{"formula": "Ga3O3(PO4)", "space_group": "R3m", "property": "surface energy and band edges", "of": {"face": "(1 1 -2 0)", "termination": "GaO, with O at 0.25 Å beneath it as cut"}, "method": {"name": "r²SCAN on a slab, with HSE06 for the band edges that are marked so", "program": "dft", "known_error": "In our tests on ten faces, ionisation energies were on average 0.4 eV off in HSE06 and 0.8 in r²SCAN, and up to 1.1 and 1.7 too low (MgO), and seven faces' affinities 0.3 and 0.4 eV off on average, and up to 0.9 and 1.2; the surface energy is untested."}, "notes": ["The band edges are the crystal's own, and leave out the face's states in the gap.", "The cut breaks 13.0 Ga–O (1.86 to 1.87 Å) bonds per nm², for the two new faces together.", "The slab is bare and stoichiometric. A learned potential (PET-OMat) chose its cut and starting positions, from which r²SCAN relaxed it, with its middle held. A reconstruction may have been missed.", "The remaining notes are on the crystal's structure and ground state.", "The gap in r²SCAN is typically 20 to 30% too narrow, by our tests."], "caution": "Some of these results are doubtful; see the notes after them.", "structure": {"cell": {"a": 7.904, "c": 6.739}, "sites": [["Ga", "9b", 0.1299, 0.8701, 0], ["P", "3a", 0, 0, 0.5894], ["O", "3a", 0, 0, 0.8238], ["O", "9b", 0.207, 0.793, 0.772], ["O", "9b", 0.2265, 0.7735, 0.1965]], "relaxed_in": "r²SCAN", "starting_structure": "a measured one from the Crystallography Open Database", "slab": {"atoms": 55, "thickness_A": 19.8, "surface_cell": {"a": 5.09, "b": 6.4, "gamma": 109.2}}}, "values": {"surface_energy_J_per_m2": 1.94, "ionisation_energy_eV": 8.47, "electron_affinity_eV": 4.26, "ionisation_energy_hse06_eV": 9.29, "electron_affinity_hse06_eV": 3.86, "gap_at_face_eV": 2.67, "filled_surface_states_above_valence_top_eV": 1.06, "empty_surface_states_below_conduction_bottom_eV": 0.48, "tensile_surface_stress_averaged_over_directions_N_per_m": 5.1, "outer_atoms_move_out_from_slab_middle_A": {"O": 0.13, "Ga": -0.39}}, "ground_state": {"method": "r²SCAN", "program": "dft", "energy_above_hull_meV_per_atom": 0, "magnetic_order": "none"}, "notes_on_the_results": {"notes": ["Relaxing moves O atoms by up to 1.1 Å, so the values are of a face that has rearranged, and may no longer end as it was cut.", "Another cut of this face, which the learned potential puts about as low or lower, wasn't calculated to the end or failed a check."]}, "run_times": {"this_property": ["The learned potential PET-OMat, first guess at the structure, which DFT may not use (11 atoms): 14 s on 4 vCPUs (Intel Xeon).", "The learned potential PET-OMat, screening and relaxations of candidate slabs, 5 runs (at most 128 atoms): from 1.7 min (1 face) to 7.7 min (13 faces) on 16 vCPUs, summing to 19 min.", "r²SCAN single point, 21 runs: from 24 s (55 atoms, 16 k-points, cell with vacuum) to 9.8 min (132 atoms, 45 k-points, cell with vacuum) on 16 vCPUs (AMD EPYC), summing to 50 min.", "r²SCAN single point, 9 runs: from 13 s (11 atoms, 96 k-points) to 31 s (22 atoms, 63 k-points) on 4 vCPUs, summing to 2.9 min.", "r²SCAN relaxation in a fixed cell (33 atoms, 12 k-points, cell with vacuum, 6 steps): 2.0 min on 4 vCPUs (Intel Xeon Platinum 8488C).", "r²SCAN relaxation in a fixed cell (55 atoms, 12 k-points, cell with vacuum, 6 steps): 35 s on 16 vCPUs (AMD EPYC).", "r²SCAN single point with band energies (55 atoms, 16 k-points, bands at 29 k-points, cell with vacuum): 55 s on 16 vCPUs (AMD EPYC).", "r²SCAN single point with band energies, 2 runs (11 atoms, bands at 1 k-point): 7 s (4×4×4 k-mesh) and 8 s (54 k-points) on 4 vCPUs (AMD EPYC).", "HSE06 single point with band energies (11 atoms, 54 k-points, bands at 3 k-points): 10 s on 16 vCPUs (AMD EPYC).", "HSE06 single point (33 atoms, 6 k-points, cell with vacuum): 2.8 min on 16 vCPUs (AMD EPYC).", "Together these used 20 vCPU-hours.", "These runs were for 8 cuts of its faces together."]}}